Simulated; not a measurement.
{"formula": "Ca2LaTaO6", "space_group": "Pc", "property": "orbital make-up of the electronic states", "method": {"name": "r²SCAN, with Löwdin's projections of the states", "program": "our DFT code", "known_error": "In our tests on 61 crystals, our DFT code and VASP agreed within 0.05 eV on a centre and 1 point on a share nine times in ten, but another choice of orbitals often changes a share by 10 to 60% of itself, and typically moves a centre by 0.1 eV, or by 0.3 for an early metal's d and 0.7 for a metal's p."}, "notes": ["Our DFT code projects the states on free atoms' orbitals, made orthogonal by Löwdin's method, and our own script averages over energy, so counts and shares are approximate.", "A shell's centre is the mean energy of the middle 80% of its filled states, over all its element's atoms, and its marks are the means around their 10% and 90% points. Its count includes its share of the bonds, so a formally empty shell has one too.", "What a shell has below the lowest energy that is counted, as in the 2s bands of N, O and F, is left out, so its count can be short.", "Energies are from the valence-band top, and states are counted down to −12 eV. A shell may have gaps between its marks, so its centre is a mean and needn't be a level. Weight in a distant band can pull a mark far out, and the centre too.", "The shares of the highest filled and the lowest empty state are means over any states that are degenerate with them. Those within 0.3 eV can differ, since a flatter band nearby can outweigh that state.", "The rest of the states lies in shells that aren't named, such as most elements' outer s, or in no orbital, as between the atoms. Most metals' empty p shells aren't projected on, so their neighbours' counts and shares take in part of that weight.", "The empty d shell of Ca is projected on for the shares, and not for the counts.", "The d shells of Ca and La are wide enough to take in part of the neighbours' states, so their weight in the filled states can be too high.", "The f shell of La is empty in the free atom, so its count is mixed in from other states, and its weight in the filled states depends much on the projection.", "r²SCAN puts the empty f levels of La too low, so their share of the lowest empty states can be too high.", "These states are calculated without spin–orbit coupling, which would split Ta 5d.", "The remaining notes are on the crystal's structure and ground state.", "In a wide-gap oxide of Ti, V, Nb, Ta, Mo or W, the gap in r²SCAN is typically 0 to 15% below the measured edge of absorption, by our tests."], "values": {"filled_shells": {"La 5d": {"electrons_per_atom": 1.2, "centre_eV": -2.23, "lower_mark_eV": -3.5, "upper_mark_eV": -0.8}, "La 4f": {"electrons_per_atom": 0.2, "centre_eV": -1.28, "lower_mark_eV": -3.1, "upper_mark_eV": -0.3}, "Ta 5d": {"electrons_per_atom": 2.3, "centre_eV": -3.15, "lower_mark_eV": -3.6, "upper_mark_eV": -2.4}, "O 2p": {"electrons_per_atom": 5.0, "centre_eV": -1.63, "lower_mark_eV": -3.4, "upper_mark_eV": -0.4}}, "shares_within_0.3_eV_of_the_valence_band_top_percent": {"O 2p": 94, "Ca 3d": 2, "La 5d": 1, "La 4f": 1, "the rest": 3}, "shares_within_0.3_eV_of_the_conduction_band_bottom_percent": {"Ta 5d": 49, "La 4f": 17, "O 2p": 12, "Ca 3d": 11, "La 5d": 8, "the rest": 3}, "shares_of_the_highest_filled_state_percent": {"O 2p": 94, "Ca 3d": 1, "La 4f": 1, "the rest": 3}, "shares_of_the_lowest_empty_state_percent": {"Ta 5d": 50, "La 4f": 17, "Ca 3d": 15, "O 2p": 9, "La 5d": 5, "the rest": 3}}, "structure": {"cell": {"a": 5.661, "b": 5.901, "c": 9.926, "beta": 124.64}, "sites": [["Ca", "2a", 0, 0.1954, 0], ["Ca", "2a", 0.2287, 0.2478, 0.7458], ["La", "2a", 0.4611, 0.3029, 0.4909], ["Ta", "2a", 0.7268, 0.2476, 0.2435], ["O", "2a", 0.0669, 0.068, 0.2984], ["O", "2a", 0.3899, 0.4278, 0.1931], ["O", "2a", 0.4829, 0.0307, 0.6759], ["O", "2a", 0.6167, 0.2979, 0.0162], ["O", "2a", 0.8459, 0.1951, 0.4742], ["O", "2a", 0.9691, 0.4708, 0.8132]], "relaxed_in": "r²SCAN", "starting_structure": "a calculated one from the Materials Project"}, "ground_state": {"method": "r²SCAN", "program": "our DFT code", "energy_above_hull_meV_per_atom": 0, "magnetic_order": "none"}, "run_times": {"this_property": ["Our DFT code, r²SCAN single point with density of states, 2 runs (20 atoms, 75 k-points, 700-point k-mesh for the density of states): 73 to 77 s each on 16 vCPUs (AMD EPYC).", "Of these, the runs added for the analysis of the shells (methods run: r²SCAN) used 21 vCPU-minutes.", "Of these, the runs added for the analysis of the band edges (methods run: r²SCAN) used 19 vCPU-minutes.", "A calculation may also rest on runs that weren't added for it."]}}